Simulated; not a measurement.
{"series": "The slip by 1/2[1 -1 0] on (1 1 1) in fcc crystals", "what_changes": "the crystal", "about": "These values are gathered from the members' own records, and the series may have further members that aren't given here. A pair of members is compared in the methods that have both. The methods disagree on it if two put it in opposite orders, each by more than any stated margin, and it's otherwise too close to tell if one is within that margin. Signs are counted likewise. A percentage is null where the mean size is within the margin. Agreement between methods doesn't show that they're right.", "quantities": [{"quantity": "the highest energy on the straight path, in mJ/m²", "methods_and_checks": [{"for": ["Al", "Cu", "Ru", "Rh", "Pd", "Ag", "Ir", "Pt", "Au", "Pb"], "about": "r²SCAN relaxed a member in the DFT code, with plane waves and PAW, and any other functional is a single point on that structure, scaled to its own volume but for HSE06 and TASK. The energy of slip hasn't been checked against measurements."}, {"for": ["Co", "Ni"], "about": "The energy of slip hasn't been checked against measurements."}], "members": [{"member": "Al", "r2SCAN": 464.0, "PBEsol": 358.0, "RPBE": 319.0, "LDA": 353.0}, {"member": "Co"}, {"member": "Ni"}, {"member": "Cu", "r2SCAN": 566.0, "PBEsol": 584.0, "RPBE": 464.0, "LDA": 614.0}, {"member": "Ru", "note": "The free path has a cusp or a jump between two of its points, so its true top may lie between them.", "r2SCAN": 1194.0, "PBEsol": 1282.0, "RPBE": 1097.0, "LDA": 1321.0}, {"member": "Rh", "r2SCAN": 968.0, "PBEsol": 1055.0, "RPBE": 868.0, "LDA": 1097.0}, {"member": "Pd", "r2SCAN": 467.0, "PBEsol": 570.0, "RPBE": 431.0, "LDA": 603.0}, {"member": "Ag", "r2SCAN": 308.0, "PBEsol": 367.0, "RPBE": 252.0, "LDA": 396.0}, {"member": "Ir", "r2SCAN": 1280.0, "PBEsol": 1329.0, "RPBE": 1149.0, "LDA": 1357.0}, {"member": "Pt", "r2SCAN": 440.0, "PBEsol": 558.0, "RPBE": 432.0, "LDA": 574.0}, {"member": "Au", "r2SCAN": 223.0, "PBEsol": 290.0, "RPBE": 197.0, "LDA": 299.0}, {"member": "Pb", "r2SCAN": 113.0, "PBEsol": 148.0, "RPBE": 125.0, "LDA": 147.0}]}, {"quantity": "the highest energy on the path that relaxes sideways, in mJ/m²", "methods_and_checks": [{"for": ["Al", "Cu", "Ru", "Rh", "Pd", "Ag", "Ir", "Pt", "Au", "Pb"], "about": "r²SCAN relaxed a member in the DFT code, with plane waves and PAW, and any other functional is a single point on that structure, scaled to its own volume but for HSE06 and TASK. The energy of slip hasn't been checked against measurements."}, {"for": ["Co", "Ni"], "about": "The energy of slip hasn't been checked against measurements."}], "members": [{"member": "Al", "r2SCAN": 217.0, "PBEsol": 169.0, "RPBE": 154.0, "LDA": 171.0}, {"member": "Co"}, {"member": "Ni"}, {"member": "Cu", "r2SCAN": 187.0, "PBEsol": 191.0, "RPBE": 153.0, "LDA": 202.0}, {"member": "Ru", "note": "The free path has a cusp or a jump between two of its points, so its true top may lie between them.", "r2SCAN": 545.0, "PBEsol": 585.0, "RPBE": 499.0, "LDA": 607.0}, {"member": "Rh", "r2SCAN": 493.0, "PBEsol": 522.0, "RPBE": 433.0, "LDA": 547.0}, {"member": "Pd", "r2SCAN": 228.0, "PBEsol": 253.0, "RPBE": 195.0, "LDA": 270.0}, {"member": "Ag", "r2SCAN": 103.0, "PBEsol": 121.0, "RPBE": 83.8, "LDA": 131.0}, {"member": "Ir", "r2SCAN": 724.0, "PBEsol": 720.0, "RPBE": 634.0, "LDA": 740.0}, {"member": "Pt", "r2SCAN": 336.0, "PBEsol": 326.0, "RPBE": 282.0, "LDA": 340.0}, {"member": "Au", "r2SCAN": 75.3, "PBEsol": 90.7, "RPBE": 65.4, "LDA": 91.8}, {"member": "Pb", "r2SCAN": 58.9, "PBEsol": 58.2, "RPBE": 55.6, "LDA": 58.5}]}]}